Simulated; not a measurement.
{"material": "amorphous In₃₇Sn₃₆Zn₂₇ oxide", "nominal_atomic_percent": {"In": 14.54, "O": 60.71, "Sn": 14.15, "Zn": 10.61}, "how_its_cells_were_made": "The learned potential PET-MAD-S 1.6 cooled 6 melts of about 99 atoms (starting temperature 3400 to 4000 K) at 75 to 87 K/ps, with its pressure corrected to DFT's, to 45% of their starting temperature, and then to 300 K in a few ps. VASP, in r²SCAN+rVV10 without spin, then relaxed each glass's atoms and volume at 0 K. Springs kept the hot anions from pairing. So fast a quench leaves more disorder than a real glass has, and the composition may really crystallise or unmix.", "cell": "Number 3 of 6. One cell's values scatter about the glass's.", "atoms_in_the_cell": {"In": 14, "O": 59, "Sn": 14, "Zn": 10}, "structure": {"method": "A learned potential's quench, last relaxed in r²SCAN+rVV10 by our DFT code.", "cubic_cell_side_angstrom": 10.753, "positions_angstrom": {"In": [[5.84, 0.39, 3.31], [4.9, 2.31, 0.89], [6.39, 8.06, 4.14], [7.35, 2.88, 5.79], [2.21, 0.26, 1.57], [4.23, 4.26, 8.51], [6.94, 6.3, 6.79], [3.5, 8.04, 2.49], [7.25, 3.3, 9.03], [9.42, 5.31, 4.27], [10.62, 3.19, 0.23], [10.28, 9.21, 10.54], [4.44, 1.9, 6.28], [5.58, 7.48, 10.73]], "O": [[2.66, 3.94, 9.86], [0.26, 2.66, 8.74], [10.2, 4.96, 9.89], [2.91, 2.76, 7.55], [8.59, 8.16, 9.58], [7.98, 5.34, 8.44], [8.68, 2.69, 7.5], [1.11, 4.48, 1.6], [8.02, 8.13, 6.8], [1.41, 1.76, 0.29], [0.72, 8.06, 9.06], [3.8, 6.51, 9.67], [1.38, 1.42, 3.18], [2.3, 9.82, 5.71], [0.09, 8.37, 5.92], [5.9, 8.51, 8.85], [1.14, 0.23, 8.05], [3.51, 3.64, 1.98], [7.31, 9.95, 4.31], [6.8, 1.19, 1.57], [5.39, 7.81, 6.05], [9.74, 7.22, 0.95], [1.85, 9.27, 2.63], [6.94, 5.86, 0.13], [4.12, 0.86, 2.09], [1.5, 9.81, 0.03], [8.39, 2.72, 10.68], [2.02, 6.9, 1.0], [4.75, 9.35, 3.67], [3.25, 9.06, 8.51], [2.86, 2.36, 4.98], [6.67, 7.71, 1.96], [8.34, 2.32, 4.04], [6.72, 0.23, 9.25], [6.14, 3.65, 2.09], [9.8, 2.11, 1.91], [4.77, 10.71, 6.91], [8.99, 9.96, 1.21], [5.89, 3.02, 7.37], [5.8, 1.9, 4.76], [3.86, 1.04, 9.8], [4.91, 5.55, 7.07], [2.33, 7.2, 7.01], [8.43, 4.89, 2.43], [3.03, 7.33, 4.4], [8.57, 7.6, 4.04], [0.3, 5.03, 6.46], [10.2, 10.4, 4.16], [0.29, 6.53, 3.8], [8.76, 10.6, 6.79], [8.0, 4.88, 5.68], [4.51, 6.19, 1.57], [5.95, 5.98, 4.09], [5.44, 3.54, 10.06], [0.14, 3.63, 4.07], [4.1, 8.87, 0.5], [2.6, 4.81, 4.84], [9.33, 0.01, 9.28], [0.19, 1.7, 5.91]], "Sn": [[2.96, 5.11, 0.68], [2.09, 1.84, 9.19], [4.83, 10.32, 8.86], [7.95, 2.86, 2.03], [10.21, 1.66, 3.87], [6.45, 5.61, 2.18], [1.45, 6.4, 5.42], [10.05, 1.16, 7.71], [1.43, 9.02, 7.4], [8.76, 6.27, 10.16], [2.47, 8.14, 10.2], [2.05, 3.43, 3.33], [7.82, 9.49, 8.32], [8.96, 9.22, 5.27]], "Zn": [[0.99, 9.1, 4.24], [1.43, 3.4, 6.2], [8.56, 8.38, 2.15], [8.07, 0.55, 0.15], [4.3, 5.89, 5.06], [1.85, 0.78, 5.13], [9.95, 4.45, 7.94], [4.21, 7.33, 7.69], [0.35, 6.29, 1.88], [4.15, 9.26, 5.56]]}}, "density": {"method": "The volume that VASP's r²SCAN+rVV10 gave after the learned potential's quench.", "known_error": "It was 4% from the measured density (root mean square) in 45 oxide glasses and dense films.", "g_per_cm3": 6.5}, "thermal_conductivity": {"method": "Calculated by the harmonic theory of Allen and Feldman, in r²SCAN+rVV10 without spin, by our plane-wave PAW DFT code. That relaxed the cell's atoms again at its volume, to 0.003 eV/Å, and found its force constants by perturbation theory, at 500 eV and Γ. They were interpolated to 4×4×4 wavevectors, with the long-ranged forces of the Born charges. A mode's diffusivity sums its couplings to the others by the heat flux, and we gave that sum's delta function a Gaussian's standard deviation of 1 meV, which is four spacings of the lower half of the modes. The modes have Bose–Einstein statistics, and the structure is frozen at every temperature. Anharmonicity, the long free paths of sound waves, any electrons' heat and a film's interfaces are left out.", "known_error": "It usually reads low, and it failed its check on films. For about 55 bulk oxide glasses at room temperature, it gave a median 0.8 of the measured value, and 0.65 to 1.1 for eight in ten. About a quarter of those were measured as diffusivities, which we multiplied by our own heat capacities. For 19 oxide and nitride films the median was 0.8 too, but that range was 0.5 to 1.6, and it predicted the changes between one laboratory's films no better than assuming none. In–Zn and In–Ga–Zn oxides read 0.45 to 0.75, and no oxide of Hf or Zr could be checked. Other temperatures are nearly unchecked, and the cold values can be much lower still, as Si₃N₄'s was at 100 K.", "at_300_k_w_per_m_k": 0.805, "along_x_y_and_z_at_300_k_w_per_m_k": [0.88, 0.733, 0.801], "by_temperature_w_per_m_k": {"100 K": 0.443, "150 K": 0.586, "200 K": 0.686, "250 K": 0.756, "300 K": 0.805, "400 K": 0.864, "500 K": 0.896, "600 K": 0.915}}, "dielectric_response": {"method": "Perturbation theory in r²SCAN+rVV10 by our DFT code, on a shifted 2×2×2 mesh, with the ions' part from the harmonic modes at Γ. One soft mode can dominate that part in a cell.", "known_error": "These weren't themselves checked against measurements. In 356 oxide cells both constants were a median 2% above those of a method in VASP, whose static constant erred by about 25% against measured oxides. That one was 1.6 to 1.8 times too high for five of nine films with much La or Zr, and only 0.4 to 0.6 of the four highest measured constants, those of Nb₂O₅, SrTa₂O₆, LaLuO₃ and a bismuth borate.", "electronic_dielectric_constant": 4.36, "static_dielectric_constant": 14.9, "mean_born_charges_e": {"In": 3.28, "O": -2.1, "Sn": 4.01, "Zn": 2.19}}, "run_times": ["r²SCAN+rVV10 relaxation, perturbation theory with a field and Allen–Feldman sums in our DFT code (97 atoms): 643 s on 16 vCPUs (AMD EPYC)."]}